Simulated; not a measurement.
{"formula": "CsGdMnTe3", "space_group": "Cmcm", "property": "relaxed structure and formation energy", "method": {"name": "r²SCAN+rVV10", "program": "dft"}, "notes": ["A learned potential took the relaxation's first steps, and DFT finished it. No distortion of lower symmetry was looked for, except any that an order of spins or orbitals brings, so the crystal may be unstable against one.", "The values with spin–orbit coupling rest on a further run, with no atom moved and the spins started along c. All the others leave it out.", "The hull is built from a list of measured and predicted phases of these elements, in the same method. Most of those were relaxed by a learned potential and then loosely by DFT, which in a few left the potential's cell as it was.", "In our tests the cohesive energies of 22 transition metals missed by 0.4 eV per atom on average, and a compound carries its elements' errors in proportion.", "A label such as Te1 counts that element's sites, in the structure's order.", "Our list of phases has no other structure of this formula, so none was compared.", "Its gap is called direct or indirect in the zone of the magnetic cell, which is twice as large as the crystal's primitive cell and folds its bands.", "Without a U, the gap in r²SCAN+rVV10 of a compound with moments on an open d shell can be several times too narrow.", "With spin–orbit coupling a gap in r²SCAN+rVV10 is usually too narrow, so it needn't be nearer the real one than the gap without.", "r²SCAN+rVV10 can choose the wrong magnetic order, or give one to a crystal that really has none."], "caution": "Some of these results are doubtful; see the notes after them.", "structure": {"cell": {"a": 4.459, "b": 16.682, "c": 11.789}, "sites": [["Cs", "4c", 0, 0.2568, 0.25], ["Gd", "4a", 0, 0, 0], ["Mn", "4c", 0, 0.5399, 0.25], ["Te", "4c", 0, 0.942, 0.25], ["Te", "8f", 0, 0.3754, 0.5555]], "relaxed_in": "r²SCAN+rVV10", "before_relaxation": {"source": "a calculated one from the Open Quantum Materials Database", "space_group": "Cmcm", "cell": {"a": 4.503, "b": 17.127, "c": 11.807}, "sites": [["Cs", "4c", 0, 0.2545, 0.25], ["Gd", "4a", 0, 0, 0], ["Mn", "4c", 0, 0.5356, 0.25], ["Te", "4c", 0, 0.94, 0.25], ["Te", "8f", 0, 0.3794, 0.5585]]}}, "values": {"formation_energy_eV_per_atom": -1.321, "energy_above_hull_meV_per_atom": 0, "cohesive_energy_eV_per_atom": 3.99, "band_gap_eV": 1.72, "gap_is_direct": false, "least_direct_gap_eV": 1.76, "density_g_per_cm3": 5.51, "volume_Å3_per_atom": 36.54, "magnetic_order": "antiferromagnetic", "kind_of_order_is_decided_in_this_method": true, "net_moment_μB_per_formula_unit": 0.0, "formation_energy_with_spin_orbit_eV_per_atom": -1.314, "band_gap_with_spin_orbit_eV": 1.54, "dimensions_of_bonding": 3, "is_polar": false, "nearest_neighbours_Å": {"Mn–Te": 2.69, "Gd–Te": 3.1, "Cs–Te": 3.81}, "neighbours": {"Cs": "8 Te (2 at 3.81, 4 at 3.89 and 2 at 4.11 Å)", "Gd": "6 Te (2 at 3.10 and 4 at 3.12 Å) [GdTe₆ octahedron]", "Mn": "4 Te (2 at 2.69 and 2 at 2.76 Å) [MnTe₄ tetrahedron, angles 108 to 117°]", "Te1": "2 Mn at 2.76 Å (108° apart), 2 Gd at 3.10 Å and 2 Cs at 3.81 Å", "Te2": "1 Mn at 2.69 Å, 2 Gd at 3.12 Å and 3 Cs (2 at 3.89 and 1 at 4.11 Å)"}, "shortest_distances_of_other_pairs_Å": {"Gd–Mn": 3.75}, "lowest_mixture_of_other_formulas": [{"formula": "CsGd3Te5", "space_group": "Pnma", "share_of_atoms": 0.5, "formation_energy_eV_per_atom": -1.655, "structure_is_by_analogy": true}, {"formula": "Cs2Mn3Te4", "space_group": "Ibam", "share_of_atoms": 0.5, "formation_energy_eV_per_atom": -0.953, "structure_is_from": "the Materials Project"}], "energy_above_that_mixture_meV_per_atom": -17}, "notes_on_the_results": {"notes": ["Through its 6 Te, Gd shares edges with 2 Gd and 4 Mn, and corners with 2 Gd (Gd–Te–Gd 144°). Through its 4 Te, Mn shares edges with 4 Gd, and corners with 2 Mn (Mn–Te–Mn 108°). That count leaves out Cs.", "The formation energy is relative to bcc Cs, ferromagnetic hcp Gd, antiferromagnetic δ-Mn (lower in r²SCAN+rVV10 than its usual form) and trigonal Te.", "The relaxed crystal is itself among the listed phases, one from OQMD.", "In its magnetic order, a distortion shifts atoms by up to 0.01 Å, which is averaged out in the structure that is given.", "Its band edges weren't searched for again with spin–orbit coupling, so its gap with that may be too wide."], "on_the_method": {"known_error": "On compounds with a large volume per atom in our tests, it missed measured formation enthalpies by 0.06 eV per atom and volumes by 1.7% on average. Its competing phases and elements may have used any of our builds. Put on one zero, their energies agreed within 0.13 meV per atom in nine of ten, but about one magnetic run in fifty ended in another state."}}, "run_times": {"relaxation_and_ground_state": ["The learned potential PET-OMat, first guess at the structure, which DFT may not use (12 atoms): 9 s on 4 vCPUs (AMD EPYC).", "r²SCAN+rVV10 single point, 5 runs (12 atoms, spin-polarised): from 23 s to 45 s (both of those: 48 k-points, light settings) on 4 vCPUs (Intel Xeon), summing to 2.5 min.", "r²SCAN+rVV10 single point, 8 runs (spin-polarised): from 15 s (12 atoms, 48 k-points, light settings) to 39 s (24 atoms, 24 k-points, light settings) on 16 vCPUs (Intel Xeon), summing to 3.0 min.", "r²SCAN+rVV10 relaxation, 4 runs (spin-polarised): from 21 s (12 atoms, 120 k-points, 2 steps) to 2.1 min (24 atoms, 48 k-points, 2 steps) on 16 vCPUs (Intel Xeon), summing to 5.0 min.", "r²SCAN+rVV10 single point with band energies, 3 runs (24 atoms, spin-polarised): from 38 s (8 k-points, bands at 12 k-points) to 4.2 min (48 k-points, bands at 54 k-points) on 16 vCPUs (Intel Xeon), summing to 8.0 min.", "r²SCAN+rVV10+SOC single point with band energies (24 atoms, 8 k-points, bands at 12 k-points): 2.0 min on 16 vCPUs (Intel Xeon).", "Together these used 5.0 vCPU-hours."]}}